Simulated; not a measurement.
{"formula": "Eu2MgSi2O7", "space_group": "P-42_1m", "property": "Mössbauer parameters", "of": {"nucleus": "151Eu"}, "method": {"name": "r²SCAN", "program": "dft", "known_error": "In our tests its isomer shifts missed 26 measured ones by 1.3 mm/s on average, of a range of 14."}, "notes": ["The parameters are for atoms at rest. Velocities are for the γ ray of 21.54 keV. The coupling is eQVzz, for the ground level's tabulated quadrupole moment Q of +903 mb (Stone, IAEA, INDC(NDS)-0833, 2021).", "The isomer shift is against EuF₃, from the density at the nucleus by a straight line that is fitted to the measured shifts of 26 sites. It spreads the shifts of Eu(II) about half as widely again as they are measured. For Eu(III) it has held only in oxides and a fluoride. Beside Cl and Br, r²SCAN left that ion partly divalent, and its shift 4 mm/s too low. We haven't compared this nucleus's calculated couplings with measured ones.", "Spin–orbit coupling is left out, which can move the gradients at and beside Eu. In our tests it moved some heavy elements' by next to nothing, and Bi's in Bi₂Se₃ by over half.", "The gradients are those of the magnetic state, whose order, uneven filling of the orbitals or slight distortion can give a site a gradient or an asymmetry that the structure's symmetry forbids.", "The line was fitted to shifts from −13.6 to +0.8 mm/s, so one outside that range may be further off.", "The remaining notes are on the crystal's structure and ground state.", "r²SCAN can make the volume of a compound of divalent Eu 5% too small.", "r²SCAN puts europium's filled 4f states too high, so the real gap may be much wider than r²SCAN's.", "r²SCAN can choose the wrong magnetic order, or give one to a crystal that really has none."], "caution": "The crystal's structure or ground state is in some doubt; see the notes after the results.", "values": {"sites": {"Eu": {"isomer_shift_mm_per_s": -14.3, "quadrupole_coupling_mm_per_s": -15.3, "Vzz_1e21_V_per_m2": -12.2, "asymmetry": 0.05, "Vzz_axis": "at 37° to its shortest bond (to O)"}}}, "structure": {"cell": {"a": 7.999, "c": 5.15}, "sites": [["Eu", "4e", 0.1644, 0.6644, 0.4912], ["Mg", "2a", 0, 0, 0], ["Si", "4e", 0.3608, 0.8608, 0.0557], ["O", "2c", 0, 0.5, 0.8395], ["O", "4e", 0.359, 0.859, 0.744], ["O", "8f", 0.0795, 0.1896, 0.801]], "relaxed_in": "r²SCAN", "starting_structure": "a measured one from the Crystallography Open Database"}, "ground_state": {"method": "r²SCAN", "program": "dft", "energy_above_hull_meV_per_atom": 0, "magnetic_order": "ferromagnetic", "kind_of_order_is_decided_in_this_method": false}, "notes_on_the_results": {"notes": ["No hyperfine field is given, since in our tests at Eu and Gd its contact part was 3 to 8 times the whole measured field.", "The remaining notes are on the crystal's structure and ground state.", "The magnetic order is undecided, since the lowest states are too close to rank with confidence.", "The gap depends on the order: in r²SCAN and on the same k-points, another state, with opposed spins and no net moment, has a gap that is 0.12 eV wider."]}, "run_times": {"this_property": ["r²SCAN single point with electric field gradients (24 atoms, 128 k-points, spin-polarised): 46 s on 16 vCPUs (AMD EPYC)."]}}